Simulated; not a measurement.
{"formula": "C14H18Cl2N2Pd", "space_group": "P-1", "property": "band gap under pressure", "method": {"name": "r²SCAN+rVV10, from cells of slightly less and more volume with the shape and atoms relaxed, at 0 K", "program": "dft", "known_error": "In our tests of r²SCAN on nine mostly stiff crystals without moments, the gap's dE/d ln V was on average 1.0 eV from the measured one and its dE/dP 7 meV per GPa, though a soft crystal's error per GPa can be many times that."}, "notes": ["Its molecules, chains or layers are only weakly bound to one another, so the modulus, and any slope per GPa, is rough.", "The remaining notes are on the crystal's structure and ground state.", "In a crystal of molecules, the gap in r²SCAN+rVV10 was typically 35 to 45% narrower than by G₀W₀ in our tests."], "caution": "Some of these results are doubtful; see the notes after them.", "values": {"gap_slope_with_pressure_meV_per_GPa": 36.6, "gap_slope_with_log_volume_eV": -0.39, "least_direct_gap_slope_with_log_volume_eV": -0.53, "hydrostatic_bulk_modulus_GPa": 10.8}, "structure": {"cell": {"a": 7.731, "b": 7.497, "c": 7.791, "alpha": 115.05, "beta": 113.49, "gamma": 94.83}, "sites": [["N", "2i", 0.2747, 0.1101, 0.2592], ["H", "2i", 0.0415, 0.235, 0.4568], ["H", "2i", 0.0711, 0.3825, 0.3383], ["H", "2i", 0.2049, 0.4918, 0.6232], ["H", "2i", 0.1951, 0.6509, 0.2653], ["H", "2i", 0.2519, 0.7127, 0.9971], ["H", "2i", 0.2778, 0.9584, 0.6173], ["H", "2i", 0.2926, 0.8698, 0.8924], ["H", "2i", 0.4643, 0.5076, 0.2256], ["H", "2i", 0.4908, 0.7923, 0.0273], ["Pd", "1a", 0, 0, 0], ["C", "2i", 0.1487, 0.3507, 0.4687], ["C", "2i", 0.3143, 0.2716, 0.45], ["C", "2i", 0.3447, 0.7182, 0.3994], ["C", "2i", 0.3608, 0.8396, 0.0258], ["C", "2i", 0.3894, 0.8877, 0.5945], ["C", "2i", 0.4177, 0.0271, 0.2358], ["C", "2i", 0.4949, 0.6396, 0.3766], ["Cl", "2i", 0.1111, 0.2012, 0.8825]], "relaxed_in": "r²SCAN+rVV10", "starting_structure": "a measured one from the Crystallography Open Database"}, "ground_state": {"method": "r²SCAN+rVV10", "program": "dft", "energy_above_hull_meV_per_atom": 148, "band_gap_eV": 2.69, "magnetic_order": "none"}, "notes_on_the_results": {"notes": ["With 2% less and more volume (steps of 0.02 in ln V), and the shape and atoms relaxed, the pressure changes by +0.24 and −0.20 GPa, which is a bulk modulus of 10.8 GPa. Each 1% of volume changes a by 0.04%, b by 0.76% and c by 0.32%, and the angles too.", "The r²SCAN+rVV10 gap changes by +8 meV when squeezed and by −7 meV when stretched, so dE/d ln V is −0.39 eV and dE/dP is 36.6 meV per GPa.", "The least direct gap changes by +11 meV when squeezed and by −10 meV when stretched, so its dE/d ln V is −0.53 eV and its dE/dP is 49.0 meV per GPa.", "A slope of under 1 eV in the volume is within the method's error, so even its sign is unsure.", "The remaining notes are on the crystal's structure and ground state.", "Its volume ends 9% smaller and its cell's b ends 7% shorter than in the measured structure from which it began. The calculation leaves out thermal and zero-point expansion."]}, "run_times": {"this_property": ["r²SCAN+rVV10 relaxation in a fixed cell, 11 runs (37 atoms, 120 k-points): from 23 s (4 steps) to 60 s (7 steps) on 16 vCPUs, summing to 7.5 min.", "r²SCAN+rVV10 single point with band energies, 3 runs (37 atoms, 3×3×3 k-mesh, bands at 38 k-points): 9 to 16 s each on 16 vCPUs, summing to 36 s.", "Together these used 2.2 vCPU-hours."]}}